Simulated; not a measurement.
{"formula": "LaPaTe4", "space_group": "P2_1/m", "property": "electric field gradients and quadrupole couplings", "method": {"name": "r²SCAN+rVV10", "program": "dft", "known_error": "In our tests on 74 crystals, none a known magnet or with a U, 83 quadrupole couplings lay typically 10% from the measured ones, but small ones can be far off, and in four salts with nearly degenerate d orbitals Fe's Mössbauer splittings were mostly 1.6 to 3 times too large."}, "notes": ["The gradients are for atoms at rest. Vzz is the tensor's principal value of largest size. A coupling is the size of eQVzz/h, for the isotope's tabulated quadrupole moment Q (Stone, IAEA, INDC(NDS)-0833, 2021). A site's number counts its element's sites in the structure's order.", "Spin–orbit coupling is left out, which can move the gradients at and beside Pa and Te. In our tests it moved some heavy elements' by next to nothing, and Bi's in Bi₂Se₃ by over half.", "The gradients are those of the magnetic state, whose order, uneven filling of the orbitals or slight distortion can give a site a gradient or an asymmetry that the structure's symmetry forbids. Where it makes a site's atoms differ, the largest is given. An NQR line leaves out the hyperfine field of that order, which would split it.", "The remaining notes are on the crystal's structure and ground state.", "Few compounds of Pa have been made, so a missing competing phase is likelier than usual.", "A partly filled 5f shell has several states in r²SCAN, and a calculation can end in one that is up to 0.1 eV per atom above the lowest, with another gap and another ranking of the magnetic orders. In our tests, r²SCAN's volumes for metals with moments on uranium, plutonium or americium ran from 6% too small to 15% too large.", "The ground state's moments on protactinium are the spins alone, without the orbital moments that spin–orbit coupling brings. The real moments on protactinium, and their order, may be quite different, and in many such metals they vanish.", "DFT can miss strong correlation in the 5f bands of protactinium, so the real states at the Fermi level may be quite different.", "r²SCAN+rVV10 can give a metal moments that are too large, or that the real one lacks, and can choose the wrong order."], "caution": "Some of these results are doubtful; see the notes after them.", "values": {"sites": {"La": {"Vzz_1e21_V_per_m2": 2.6, "asymmetry": 0.5, "Vzz_axis": "at 48° to its shortest bond (to Te)", "isotope": "139La", "quadrupole_coupling_size_MHz": 13.0, "highest_NQR_line_MHz": 2.71}, "Pa": {"Vzz_1e21_V_per_m2": null}, "Te1": {"Vzz_1e21_V_per_m2": 7.36, "asymmetry": 0.73}, "Te2": {"Vzz_1e21_V_per_m2": -3.62, "asymmetry": 0.65}, "Te3": {"Vzz_1e21_V_per_m2": 36.7, "asymmetry": 0.12}}}, "structure": {"cell": {"a": 7.347, "b": 6.229, "c": 8.886, "beta": 107.57}, "sites": [["La", "2e", 0.2384, 0.25, 0.4343], ["Pa", "2e", 0.2348, 0.25, 0.9338], ["Te", "2e", 0.9175, 0.25, 0.0966], ["Te", "2e", 0.9222, 0.25, 0.6141], ["Te", "4f", 0.4971, 0.5012, 0.7618]], "relaxed_in": "r²SCAN+rVV10", "starting_structure": "a calculated one from the Alexandria database"}, "ground_state": {"method": "r²SCAN+rVV10", "program": "dft", "energy_above_hull_meV_per_atom": 32, "magnetic_order": "antiferromagnetic", "kind_of_order_is_decided_in_this_method": false}, "notes_on_the_results": {"notes": ["In 10²¹ V/m², Vzz comes out as +8.24 (asymmetry 0.82) at Pa. That isn't given as a value, since the f shell may be partly filled, and this calculation can't be relied on for which of its orbitals are filled.", "At Te1, Te2 and Te3, a coarser mesh of k-points may change the gradient by up to a quarter, or by 0.04 × 10²¹ V/m² where it is small.", "Where the asymmetry is near 1, Vzz's sign and axis say little.", "The remaining notes are on the crystal's structure and ground state.", "The magnetic order is undecided, since the lowest states are too close to rank with confidence.", "Spin–orbit coupling takes the ground state's density of states at the Fermi level from 0.23 to 0.35 per eV per atom."]}, "run_times": {"this_property": ["r²SCAN+rVV10 single point with electric field gradients, 2 runs (24 atoms, spin-polarised): 2.9 min (120 k-points) and 5.6 min (252 k-points) on 16 vCPUs (Intel Xeon)."]}}